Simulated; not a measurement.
{"formula": "ZnNiCr4Se8", "space_group": "F-43m", "property": "relaxed structure and formation energy", "method": {"name": "r²SCAN", "program": "dft", "known_error": "On magnetic metals in our tests, it missed measured formation enthalpies by 0.08 eV per atom and volumes by 2% on average. Its competing phases and elements may have used any of our builds. Put on one zero, their energies agreed within 0.13 meV per atom in nine of ten, but about one magnetic run in fifty ended in another state."}, "notes": ["The hull is built from a list of measured and predicted phases of these elements, in the same method. Most of those were relaxed by a learned potential and then loosely by DFT, which in a few left the potential's cell as it was.", "In our tests the cohesive energies of 22 transition metals missed by 0.4 eV per atom on average, and a compound carries its elements' errors in proportion.", "A label such as Se1 counts that element's sites, in the structure's order.", "Our list of phases has no other structure of this formula, so none was compared.", "r²SCAN can give a metal moments that are too large, or that the real one lacks, and can choose the wrong order."], "caution": "Some of these results are doubtful; see the notes after them.", "values": {"formation_energy_eV_per_atom": -0.777, "energy_above_hull_meV_per_atom": 5, "cohesive_energy_eV_per_atom": 3.66, "band_gap_eV": 0.0, "states_at_fermi_level_per_eV_per_atom": 0.05, "unenhanced_sommerfeld_coefficient_mJ_per_K2_per_mol_of_atoms": 0.12, "density_g_per_cm3": 5.58, "volume_Å3_per_atom": 20.48, "magnetic_order": "ferrimagnetic", "kind_of_order_is_decided_in_this_method": true, "net_moment_μB_per_formula_unit": 10.0, "dimensions_of_bonding": 3, "is_polar": false, "nearest_neighbours_Å": {"Ni–Se": 2.4, "Zn–Se": 2.44, "Cr–Se": 2.53}, "neighbours": {"Zn": "4 Se at 2.44 Å [ZnSe₄ tetrahedron]", "Ni": "4 Se at 2.40 Å [NiSe₄ tetrahedron]", "Cr": "6 Se at 2.53 Å [CrSe₆ octahedron, angles 85 to 94°]", "Se1": "1 Ni at 2.40 Å and 3 Cr at 2.53 Å", "Se2": "1 Zn at 2.44 Å and 3 Cr at 2.53 Å"}, "shortest_distances_of_other_pairs_Å": {"Cr–Cr": 3.68}, "lowest_mixture_of_other_formulas": [{"formula": "ZnCr2Se4", "space_group": "Fd-3m", "share_of_atoms": 0.5, "formation_energy_eV_per_atom": -0.869, "structure_is_from": "the Materials Project"}, {"formula": "Cr2Se3", "space_group": "R-3", "share_of_atoms": 0.357, "formation_energy_eV_per_atom": -0.834, "structure_is_from": "the Materials Project"}, {"formula": "NiSe", "space_group": "P6_3/mmc", "share_of_atoms": 0.143, "formation_energy_eV_per_atom": -0.348, "structure_is_from": "the Materials Project"}], "energy_above_that_mixture_meV_per_atom": 5}, "structure": {"cell": {"a": 10.467}, "sites": [["Zn", "4a", 0, 0, 0], ["Ni", "4c", 0.25, 0.25, 0.25], ["Cr", "16e", 0.6242, 0.6242, 0.6242], ["Se", "16e", 0.3822, 0.3822, 0.3822], ["Se", "16e", 0.8656, 0.8656, 0.8656]], "relaxed_in": "r²SCAN", "before_relaxation": {"source": "a calculated one, made by putting other elements into a structure from the Materials Project or the Crystallography Open Database and relaxing it with the learned potential PET-OMat", "space_group": "F-43m", "cell": {"a": 10.46}, "sites": [["Zn", "4a", 0, 0, 0], ["Ni", "4c", 0.25, 0.25, 0.25], ["Cr", "16e", 0.6228, 0.6228, 0.6228], ["Se", "16e", 0.3811, 0.3811, 0.3811], ["Se", "16e", 0.8646, 0.8646, 0.8646]]}}, "notes_on_the_results": {"notes": ["A learned potential took the relaxation's first steps, and DFT finished it. Its relaxation looked for no distortion of lower symmetry, except any that an order of spins or orbitals brings. A separate calculation of its harmonic phonons, in the same method, gave an imaginary mode. That may mean that the crystal would distort at 0 K, but in a metal or a magnet it can also be only an error of that calculation. These values are for the structure as given.", "The states at the Fermi level are averaged over about 0.1 eV. Its bands overlap so little that this average may be what gives it most of them, so they and the Sommerfeld coefficient are only rough.", "Through its 4 Se, Zn shares corners with 12 Cr. Through its 4 Se, Ni shares corners with 12 Cr. Through its 6 Se, Cr shares edges with 6 Cr, and corners with 3 Zn and 3 Ni.", "The formation energy is relative to hcp Zn, ferromagnetic fcc Ni, antiferromagnetic bcc Cr and trigonal Se.", "A distortion to a lower symmetry strains the crystal by up to 1.5% and shifts atoms by up to 0.07 Å, which is averaged out in the structure that is given. Before that averaging, half of Cr has 6 Se at 2.52 to 2.56 Å and half has 6 Se (2 at 2.52 and 4 at 2.53 Å); Ni has 4 Se (2 at 2.39 and 2 at 2.41 Å).", "Any gap is under 0.05 eV, as the valence and conduction bands touch or nearly do.", "Its bands, in r²SCAN, touch or overlap only slightly, and that functional can close a real gap."]}, "run_times": {"relaxation_and_ground_state": ["The learned potential PET-OMat, first guess at the structure, which DFT may not use (14 atoms): 10 s on 4 vCPUs (AMD EPYC).", "r²SCAN single point, 5 runs (14 atoms, spin-polarised): from 52 s (5×5×5 k-mesh, light settings) to 2.1 min (7×7×7 k-mesh) on 4 vCPUs (AMD EPYC), summing to 6.1 min.", "r²SCAN single point, 3 runs (spin-polarised): from 39 s (14 atoms, 432 k-points) to 46 s (28 atoms, 64 k-points, light settings) on 16 vCPUs (AMD EPYC), summing to 2.1 min.", "r²SCAN relaxation (14 atoms, 5×5×5 k-mesh, spin-polarised, 5 steps): 81 s on 16 vCPUs (AMD EPYC).", "r²SCAN single point, 3 runs (14 atoms, 5×5×5 k-mesh, light settings): from 17 s to 62 s (spin-polarised) on 4 vCPUs (AMD EPYC), summing to 1.9 min.", "r²SCAN single point, 9 runs (spin-polarised): from 21 s (14 atoms, 5×5×5 k-mesh, light settings) to 75 s (28 atoms, 216 k-points) on 16 vCPUs (AMD EPYC), summing to 6.5 min.", "r²SCAN relaxation, 3 runs (28 atoms, spin-polarised): from 1.9 min (64 k-points, 5 steps) to 3.0 min (150 k-points, 2 steps) on 16 vCPUs (AMD EPYC), summing to 7.7 min.", "r²SCAN single point with band energies, 2 runs (14 atoms, 300 k-points, spin-polarised): 57 s (bands at 15 k-points) and 92 s (bands at 153 k-points) on 16 vCPUs (AMD EPYC).", "Together these used 5.9 vCPU-hours."]}}